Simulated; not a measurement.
{"fragment": "ScBr3", "formula": "ScBr3", "covered_by": "Al*, 19 in the cell, or 16.4 a nm²", "face": "Al₃Sc(111)", "about": "Part of a network of reactions for the thermal atomic layer deposition of Al3Sc on itself. The slab was cut from the crystal at rev-vdW-DF2's lattice (a = 4.094 Å), and is 7.3 Å thick, with its lowest 50% of atoms held and Al and Sc outermost. In rev-vdW-DF2 it had the lowest surface energy of 9 endings of 5 low-index faces that aren't polar, each in its smallest cell, at chemical potentials midway between those of the film's equilibria with its two neighbouring solids. In rev-vdW-DF2's tests of this slab with Cl, CO and an adatom, a finer k-mesh than the energies' moved an energy of adsorption by up to 0.03 eV (2.3%), a wider cell (where the site was the same) by 0.04 eV (2.8%), and more held layers by 0.11 eV (7.6%), where the percentages are of those energies' mean size.", "method": "Plane-wave PAW DFT in our DFT code. rev-vdW-DF2 made the structures and vibrations, from starts that learned potentials proposed, and r²SCAN+rVV10, optB88-vdW and RPBE are single points on those structures. optB88-vdW is close kin to rev-vdW-DF2, so their agreement shows little. RPBE has no dispersion, so it binds large fragments too weakly, to the slab and to each other. A star marks what is adsorbed. Energies are electronic, with no zero-point energy unless they say so. PET-MAD ran with D3 dispersion. The slab is Al48Sc16, with its lowest 32 atoms held, in a cell of 1.16 nm² by 27.5 Å, with a dipole correction. Its k-mesh is 2×2 shifted for structures and 3×3 shifted for energies, which are extrapolated from a Gaussian smearing of 0.2 eV. Each energy had a search for lower electronic states. rev-vdW-DF2's also tested for a magnet, and the other methods have spin only where it found one. In a bond or a structure the slab's atoms are marked (s) and the layer's (l), and z is from the slab's highest atom under the layer alone. Atoms count as bonded within 1.22 times the sum of their covalent radii plus 0.1 Å, and hollows of different stacking aren't told apart. Wavenumbers are with the slab held still, so by the reduced mass the stretch of a bond to one of its atoms is too low, by up to about half where that atom is much the lighter. The layer is held still too, so the stretch of a heavy atom's bond to one of its light atoms can be several times too low. The layer serves as the surface. Its atoms stay near their places in the lowest arrangement found in which all touch the slab, and none of the slab's moves by over about 1.8 Å. Each energy is taken against that layer alone. Whatever the equation names is added to the whole layer. Whether such a layer would form, or last at a process's temperature, isn't tested here.", "the_layer_alone_in_rev-vdW-DF2": {"copies_by_their_bonds": {"Al to 2 Al and 1 Sc": 5, "Al to 1 Al": 5, "Al to 1 Al and 1 Sc": 4, "Al to 1 Sc": 2, "Al to 3 Al": 2, "Al to 2 Al": 1}, "contacts_of_bonding_length_between_copies": {"Al–Al": 57}}, "known_errors": ["Against 9 binding energies of H, O and small molecules on Ru, Rh and Ir, derived from measurements, the mean absolute error was 0.33 eV (29% of the mean size) in rev-vdW-DF2, 0.49 (43%) in r²SCAN+rVV10, 0.33 (29%) in optB88-vdW and 0.29 (25%) in RPBE. In rev-vdW-DF2, all of them were too strong. RPBE's error is mostly that of NH₃ and two alkanes, which it binds too weakly or not at all. In rev-vdW-DF2, 7 differences between them of over 0.2 eV (0.61 on average) were 25% off, and 100% had the right sign. So rev-vdW-DF2 missed our pass mark (0.2 eV and 25%, with differences under 50% off and 85% right in sign). Trends between faces are barely tested. No measured case had a halogen, a precursor or a large ligand, or was on Mo or a compound.", "In all 26 whole reactions that were checked against tabulated enthalpies (of metal halides, carbonyls and RuO₄), all four methods put the way from the gaseous precursor to the film too far uphill, by a mean 1.6 to 1.9 eV a molecule (47% to 57% of the mean size). Their spread doesn't show this error, and how it's shared among the steps is unknown.", "That check is of clean faces. Among spectators only two values were checked, water's binding among O on Ru and CO's barrier to burning among O on Rh (with 0.44 of a layer, against the measured 0.5), and the mean absolute error was 0.18 eV (20% of the mean size) in rev-vdW-DF2, 0.33 (37%) in r²SCAN+rVV10, 0.18 (21%) in optB88-vdW and 0.27 (30%) in RPBE. These are too few for a pass.", "A lower arrangement may exist. A fragment that is no step's reactant has seldom had such a start.", "Of 161 random states and tops on covered faces, a search twice as long from another seed found one lower by over 0.1 eV for 29 (18%), by 1.12 eV at most, and only a higher one for 25. It found one for 1 of the 2 that had none.", "In 14 random cases with no spin in the narrower cells, VASP's r²SCAN+rVV10 gave the saddles' heights over their two ends within 0.008 eV of this program's on average (1.0% of their mean size), and 0.04 eV at worst."], "search": "The learned potential PET-MAD relaxed 112 starts, and then 64 changes to the lowest. The starts brought the free molecule down onto the layer, and as that could bond its centre to the surface, 48 more were docked. Another learned potential relaxed the lowest again, with more starts. DFT relaxed 4 of the proposed structures.", "reaction": "ScBr3(g) → ScBr3*", "its_energy_eV": {"covered": {"rev-vdW-DF2": -2.94, "r²SCAN+rVV10": -2.79, "optB88-vdW": -3.08, "RPBE": -1.84, "range": "1.24 eV, 47% of their mean size (0.29 eV without RPBE)", "signs": "agree"}, "clean": {"rev-vdW-DF2": -3.21, "r²SCAN+rVV10": -3.36, "optB88-vdW": -3.29, "RPBE": -1.97}}, "rise_from_the_clean_face_eV": {"rev-vdW-DF2": 0.27, "r²SCAN+rVV10": 0.58, "optB88-vdW": 0.21, "RPBE": 0.13, "range": "0.45 eV, 151% of their mean size (0.37 eV without RPBE)", "signs": "agree"}, "in_rev-vdW-DF2": {"bonded": "Sc to 7 Al; Br to 1 Al (×3)", "bonded_on_the_clean_face": "Sc to 3 Al; Br to 1 Sc (×3)", "bonds_to_the_slab_Å": {"Sc1–Al(l)": [2.88, 2.98, 3.0, 3.03, 3.04, 3.05, 3.32], "Br2–Al(l)": [2.48], "Br3–Al(l)": [2.49], "Br4–Al(l)": [2.51]}, "own_bonds_Å": {"Sc1–Br2": 2.71, "Sc1–Br3": 2.7, "Sc1–Br4": 2.69}, "bader_charge_e": -0.75, "bader_charges_e": {"Sc1": 1.49, "Br2": -0.75, "Br3": -0.75, "Br4": -0.75}, "work_function_eV": {"the_layer_alone": 4.2, "with_it": 4.45}, "structure_Å": "Sc1 0.00 0.00 4.58; Br2 1.96 1.39 5.84; Br3 0.56 -2.36 5.78; Br4 -2.01 1.26 5.86; Al(l) -1.09 -0.72 2.02; Al(l) -0.28 1.93 2.26; Al(l) 2.22 1.58 3.38; Al(l) -2.62 1.04 3.44; Al(l) -2.64 -1.87 3.82; Al(l) 1.68 -0.80 2.23; Al(l) 0.20 -2.79 3.36"}, "doubts": ["Some of these results are doubtful; see the notes after them."], "notes_on_the_results": {"doubts": ["ScBr3* moves distant atoms of the slab or the layer by up to 0.75 Å, so its energy may include a change of the face itself."]}, "run_times": ["a search for a fragment's layers with the learned potential PET-MAD (84 atoms): 1,716 s on 16 vCPUs (AMD EPYC).", "anneals by molecular dynamics, and relaxations with a learned potential, and not DFT (83 atoms): 96 s on one shared H100.", "relaxations with a learned potential, and not DFT, 2 runs (83 to 87 atoms): 1 to 10 s each on one shared H100.", "rev-vdW-DF2 relaxation of a slab in our DFT code, 9 runs (83 to 87 atoms): 60 to 205 s each on 16 vCPUs (AMD EPYC, Intel Xeon).", "rev-vdW-DF2 single point on a slab in our DFT code, with a search for lower electronic states, 5 runs (83 to 87 atoms): 43 to 574 s each on 16 vCPUs (AMD EPYC, Intel Xeon).", "a search for a fragment's poses with the learned potential PET-MAD (87 atoms): 1,057 s on 16 vCPUs (AMD EPYC).", "r²SCAN+rVV10 single point on a slab in our DFT code, with a search for lower electronic states, 2 runs (83 to 87 atoms): 118 to 122 s each on 16 vCPUs (Intel Xeon).", "optB88-vdW single point on a slab in our DFT code, with a search for lower electronic states, 2 runs (83 to 87 atoms): 26 to 40 s each on 16 vCPUs (AMD EPYC).", "RPBE single point on a slab in our DFT code, with a search for lower electronic states, 2 runs (83 to 87 atoms): 26 to 32 s each on 16 vCPUs (AMD EPYC, Intel Xeon).", "rev-vdW-DF2 force constants of an adsorbate by finite differences in our DFT code (87 atoms): 216 s on 16 vCPUs (AMD EPYC)."]}